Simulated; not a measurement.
{"formula": "HfSbS4", "space_group": "C2/m", "property": "one free layer's structure and bands, and the energy to peel it off the crystal", "method": {"name": "r²SCAN+rVV10", "program": "dft", "known_error": "In our tests its exfoliation energies lay within the wide scatter of measurements for three crystals and 35% under the one measurement for a fourth, and of gapless layers only graphene has been compared, whose work function it put 0.3 eV too low."}, "notes": ["The layer's values leave out spin–orbit coupling.", "The shortest contact between the crystal's layers is S–S.", "The layer was relaxed with about 14 Å of vacuum between its images, keeping its symmetry, and wasn't tested for distortions or unstable vibrations. Its cell is converged to about 0.3% by its stress, with any steps made between relaxations in fixed cells.", "The space group and the ground state are the bulk crystal's, as are the sizes of the errors in the later notes, though their warnings about the method hold for the layer too."], "structure": {"free_layer": {"layer_group_in_its_standard_setting": "p2/m11", "cell": {"a": 3.659, "b": 6.476, "gamma": 90.0}, "columns": ["element", "x", "y", "height_Å"], "atoms": [["Hf", 0.0, 0.0, 0.0], ["Sb", 0.5, 0.5, 0.0], ["S", 0.0, 0.3222, -1.466], ["S", 0.5, 0.8356, -1.429], ["S", 0.5, 0.1644, 1.429], ["S", 0.0, 0.6778, 1.466]], "relaxed_in": "r²SCAN+rVV10"}, "bulk_crystal": {"cell": {"a": 13.435, "b": 3.652, "c": 6.484, "beta": 118.87}, "sites": [["Hf", "2a", 0, 0, 0], ["Sb", "2d", 0, 0.5, 0.5], ["S", "4i", 0.1251, 0, 0.8031], ["S", "4i", 0.3787, 0, 0.7145]], "relaxed_in": "r²SCAN+rVV10", "starting_structure": "a calculated one from the Alexandria database"}}, "values": {"exfoliation_energy_meV_per_Å2": 16.6, "exfoliation_energy_meV_per_atom": 65, "layer_band_gap_eV": 0.0, "layer_states_at_fermi_level_per_eV_per_atom": 0.31, "layer_work_function_eV": 5.94, "layer_magnetic_order": "none", "layer_thickness_between_outermost_nuclei_Å": 2.93, "layer_strain_when_freed_percent": {"least": -0.1, "greatest": 0.2}, "layer_spacing_in_the_crystal_Å": 5.88, "shortest_contact_between_layers_Å": 3.58}, "ground_state": {"method": "r²SCAN+rVV10", "program": "dft", "energy_above_hull_meV_per_atom": 73, "magnetic_order": "none"}, "run_times": {"this_property": ["r²SCAN+rVV10 single point, 9 runs (6 atoms): from 10 s (135 k-points, spin-polarised, cell with vacuum) to 28 s (1,620 k-points) on 16 vCPUs (AMD EPYC), summing to 3.1 min.", "r²SCAN+rVV10 single point, 2 runs (6 atoms, 135 k-points, cell with vacuum): 17 to 23 s each on 4 vCPUs (AMD EPYC).", "r²SCAN+rVV10 relaxation in a fixed cell, 4 runs (6 atoms, 135 k-points, cell with vacuum): from 11 s to 14 s (both of those: 4 steps) on 16 vCPUs (AMD EPYC), summing to 49 s.", "r²SCAN+rVV10 single point with band energies (6 atoms, 135 k-points, bands at 161 k-points, cell with vacuum): 12 s on 16 vCPUs (AMD EPYC).", "Together these used 68 vCPU-minutes."]}}